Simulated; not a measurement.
{"series": "Permittivity and gap: rutile TiO₂ with 1 Sn for Ti in 8 formula units, as a (110) film clamped to the lattice of an electrode", "what_changes": "the electrode", "about": "These values are gathered from the members' own records, and the series may have further members that aren't given here. A pair of members is compared in the methods that have both. The methods disagree on it if two put it in opposite orders, each by more than any stated margin, and it's otherwise too close to tell if one is within that margin. Signs are counted likewise. A percentage is null where the mean size is within the margin. Agreement between methods doesn't show that they're right.", "quantities": [{"quantity": "1000 over the static permittivity normal to the film", "methods_and_checks": ["DFT in VASP at 0 K, in small ordered cells, from structures that the learned potential PET-MAD proposed. Each functional has its own relaxations. A ferroelectric cell's permittivity is that of one frozen domain. So a dopant or strain that makes it more polar can lower it here, and yet raise it at room temperature, by bringing the Curie point nearer. No such permittivity has a check against measurements. Of the checks against measurements that bear on such cells, r²SCAN+rVV10 passed 1 and missed 4, as the members' records say. It missed the check of changes with doping and alloying. A doped cell is one arrangement in one shape of cell, either of which can decide the sign of a change. Undoped rutile TiO₂ is much too soft here. Its permittivity in r²SCAN+rVV10 is about 270 along a and 440 along c, against a measured 90 and 167 at room temperature, and 115 and 251 at 4 K (Samara and Peercy). So it probably turns polar too readily with strain or dopants. In PBEsol even the stress-free crystal distorts, by its vibration at (½, ½, ¼), which the real one doesn't."], "members": [{"member": "IrO₂", "note": "By formal charges, its ions' shifts give a polarisation in µC/cm² of 14.8 in r²SCAN+rVV10, 17.5 in PBEsol and 14.3 in the LDA. Its own record lists a doubt.", "LDA": 8.0}, {"member": "MoO₂", "note": "By formal charges, its ions' shifts give a polarisation in µC/cm² of 6.9 in r²SCAN+rVV10, 7 in PBEsol and 6.4 in the LDA. Its own record lists a doubt.", "LDA": 14.4}, {"member": "RuO₂", "note": "By formal charges, its ions' shifts give a polarisation in µC/cm² of 0 in r²SCAN+rVV10, 2.9 in PBEsol and 0 in the LDA. Its own record lists a doubt.", "LDA": 3.9}, {"member": "SnO₂", "note": "By formal charges, its ions' shifts give a polarisation in µC/cm² of 25.8 in r²SCAN+rVV10, 28.5 in PBEsol and 29.9 in the LDA. Its own record lists a doubt.", "LDA": 12.6}], "agreement": {"margin": 0.4, "all methods": {"on_each_member's_sign": {"agree": 4, "disagree": 0}, "on_each_pair's_order": {"agree": 3, "disagree": 1, "too_close_to_tell": 2}}}}, {"quantity": "1000 over the mean static permittivity", "methods_and_checks": ["DFT in VASP at 0 K, in small ordered cells, from structures that the learned potential PET-MAD proposed. Each functional has its own relaxations. A ferroelectric cell's permittivity is that of one frozen domain. So a dopant or strain that makes it more polar can lower it here, and yet raise it at room temperature, by bringing the Curie point nearer. No such permittivity has a check against measurements. Of the checks against measurements that bear on such cells, r²SCAN+rVV10 passed 1 and missed 4, as the members' records say. It missed the check of changes with doping and alloying. A doped cell is one arrangement in one shape of cell, either of which can decide the sign of a change. Undoped rutile TiO₂ is much too soft here. Its permittivity in r²SCAN+rVV10 is about 270 along a and 440 along c, against a measured 90 and 167 at room temperature, and 115 and 251 at 4 K (Samara and Peercy). So it probably turns polar too readily with strain or dopants. In PBEsol even the stress-free crystal distorts, by its vibration at (½, ½, ¼), which the real one doesn't."], "members": [{"member": "IrO₂", "note": "By formal charges, its ions' shifts give a polarisation in µC/cm² of 14.8 in r²SCAN+rVV10, 17.5 in PBEsol and 14.3 in the LDA. Its own record lists a doubt.", "LDA": 4.3}, {"member": "MoO₂", "note": "By formal charges, its ions' shifts give a polarisation in µC/cm² of 6.9 in r²SCAN+rVV10, 7 in PBEsol and 6.4 in the LDA. Its own record lists a doubt.", "LDA": 17.6}, {"member": "RuO₂", "note": "By formal charges, its ions' shifts give a polarisation in µC/cm² of 0 in r²SCAN+rVV10, 2.9 in PBEsol and 0 in the LDA. Its own record lists a doubt.", "LDA": 4.1}, {"member": "SnO₂", "note": "By formal charges, its ions' shifts give a polarisation in µC/cm² of 25.8 in r²SCAN+rVV10, 28.5 in PBEsol and 29.9 in the LDA. Its own record lists a doubt.", "LDA": 13.4}], "agreement": {"margin": 0.4, "all methods": {"on_each_member's_sign": {"agree": 4, "disagree": 0}, "on_each_pair's_order": {"agree": 5, "disagree": 0, "too_close_to_tell": 1}}}}, {"quantity": "the permittivity between fields of ±1 MV/cm normal to the film", "methods_and_checks": ["DFT in VASP at 0 K, in small ordered cells, from structures that the learned potential PET-MAD proposed. Each functional has its own relaxations. Of the checks against measurements that bear on such cells, r²SCAN+rVV10 passed none and missed 1, as the members' records say. A doped cell is one arrangement in one shape of cell, either of which can decide the sign of a change."], "members": [{"member": "IrO₂", "note": "The field switches it in every functional. Its own record lists a doubt.", "LDA": 239.0}, {"member": "MoO₂", "note": "Its own record lists a doubt.", "LDA": 67.9}, {"member": "RuO₂", "note": "The field switches it in PBEsol. Its own record lists a doubt.", "LDA": 302.0}, {"member": "SnO₂", "note": "Its own record lists a doubt.", "LDA": 71.6}], "agreement": {"margin": 7.2, "all methods": {"on_each_member's_sign": {"agree": 4, "disagree": 0}, "on_each_pair's_order": {"agree": 4, "disagree": 1, "too_close_to_tell": 1}}}}, {"quantity": "the gap, in eV", "methods_and_checks": ["DFT in VASP at 0 K, in small ordered cells, from structures that the learned potential PET-MAD proposed. Each functional has its own relaxations, but for the hybrids and any G₀W₀, which are on the r²SCAN+rVV10 structures. Of the checks against measurements that bear on such cells, HSE06 passed 1 and missed none, as the members' records say. A doped cell is one arrangement in one shape of cell, either of which can decide the sign of a change."], "members": [{"member": "IrO₂", "note": "Its own record lists a doubt.", "LDA": 2.0, "HSE06": 3.66, "dielectric-dependent hybrid": 3.32}, {"member": "MoO₂", "note": "Its own record lists a doubt.", "LDA": 2.05, "HSE06": 3.72, "dielectric-dependent hybrid": 3.55}, {"member": "RuO₂", "note": "Its own record lists a doubt.", "LDA": 1.96, "HSE06": 3.59, "dielectric-dependent hybrid": 3.25}, {"member": "SnO₂", "note": "Its own record lists a doubt.", "LDA": 1.92, "HSE06": 3.59, "dielectric-dependent hybrid": 3.39}], "agreement": {"margin": 0.02, "all methods": {"on_each_member's_sign": {"agree": 4, "disagree": 0}, "on_each_pair's_order": {"agree": 4, "disagree": 2}}}}]}